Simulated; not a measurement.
{"material": "amorphous SiO₂/largely crystalline HfO₂ with an oxide layer of 75% Ba and 25% Nb", "family": "dipole layers between amorphous silica and largely crystalline hafnia", "design": {"dopant": "Nb", "codopant": "Ba", "share": 75}, "added_cations_1e14_per_cm2": {"Ba": 5.44, "Nb": 1.81}, "method": "Learned potentials made this structure. NEP89 quenched the two films, and PET-MAD relaxed them, and then, with every mass set to 25 u, melted the middle of the stack at 5000 K, held it at 3200 K for 4.5 ps, cooled it to 1400 K in 9 ps and then to 100 K, and relaxed it. r²SCAN at 500 eV (PAW, Γ point, dipole correction) then relaxed it for up to 12 steps, towards 0.12 eV/Å. Atoms tagged 0 stayed where the potentials put them, and those tagged 2 moved as one body. The undoped stacks' and crystalline oxides' values were calculated beforehand in the DFT code, with the same PAW files. A threshold shift is the vacuum step of a blank, which is the same stack with a layer of HfO₂, less this stack's.", "check_against_measurements": "This method missed its check: for six elements, differences between mean shifts were 0.32 V off, where 0.25 was allowed and predicting no change gives 0.44. That supports a large change's direction, and not its size. The other quantities are unchecked. No measured shift was compared for Ba. No measured shift was compared for Nb.", "limits": "There is no silicon channel, gate metal or fixed charge, and the layer was put at the interface by hand. The potentials have no explicit long-range electrostatics. PET-MAD's energies favour large dipoles more than r²SCAN's do, so it probably exaggerates differences between layers. The slab's free faces can set its gap. The melt's height is fixed by an assumed volume for each oxide, which the added thickness mostly repeats.", "note": "This is one small glass. Its step scatters from glass to glass by 0.6 to 1.2 V, depending on the layer, so only the mean of many is a prediction. A state's shares are as the DFT code divides it among the atoms, and another division would give other shares.", "zero_of_the_shifts": "The blank only adds HfO₂ to HfO₂, which should shift nothing, yet its vacuum step lies 0.26 ± 0.05 V from that of the stack with no layer, for an unknown cause. So the zero of these shifts is unsure by about that much, and those from the blank were mostly more negative than the measured ones.", "threshold_shift_of_all_cells_V": {"mean": -1.18, "standard_error": 0.075, "cells": 127, "mean_from_the_stack_with_no_layer": -0.92}, "r2SCAN": {"vacuum_step_hafnia_less_silica_eV": -0.181, "slab_gap_eV": 3.393, "highest_filled_state_shares": {"Si": 0.0, "O": 0.92, "Hf": 0.04, "Ba": 0.04, "Nb": 0.0}, "lowest_empty_state_shares": {"Si": 0.01, "O": 0.38, "Hf": 0.01, "Ba": 0.04, "Nb": 0.56}, "threshold_shift_V": -1.192, "largest_force_left_eV_per_angstrom": 0.106, "dopants": {"Ba": {"effective_coordination_number": 5.19, "oxygen_bond_angstrom": 2.679, "share_of_its_oxygens_on_Si": 0.5, "share_of_its_oxygens_on_Hf": 0.42}, "Nb": {"effective_coordination_number": 3.78, "oxygen_bond_angstrom": 1.847, "share_of_its_oxygens_on_Si": 0.38, "share_of_its_oxygens_on_Hf": 0.38}}, "Si_O_Si_bridges": 44, "oxygens_on_one_Si": 8, "O_O_bonds": 0}, "structure_from_the_learned_potentials": {"cell_angstrom": [10.5, 10.5, 30.0], "elements": "Si Si Si O Si O Si O O O O Si Si Si Si O O Si O Si Si O O Si O Si O O Si O O Si O Si O Si Si O Si Si Si O O O O O O O O Si O O O O Si O O O O O O O O O O O O O O O O O O Hf Hf O O O O O O O O O Hf O O O O O O O O Hf O O O Hf O Hf O O Hf O Hf Hf Hf O O O Hf O O Hf Hf O O Hf O O Hf Hf O O O Hf Hf O O Hf Hf O Hf O O O O Hf Hf O O Hf O O O O Ba Nb O Ba O Ba O O Nb Ba O O O O Ba O Ba", "tags": "1011110001110111010111011010011010000100011100000101010010010000010101112111121121112221222121112212112211222222221122221121211112112121121212211111111111111111111", "positions_angstrom": [[2.847, 7.211, 11.561], [4.583, 10.281, 6.403], [5.582, 6.131, 11.36], [0.81, 0.033, 11.39], [9.12, 0.875, 13.672], [8.304, 3.837, 10.374], [7.96, 3.932, 8.789], [3.571, 0.845, 5.645], [2.392, 4.998, 7.907], [6.078, 8.053, 17.017], [5.808, 6.911, 9.936], [7.611, 6.381, 13.539], [2.43, 1.911, 6.162], [3.203, 2.257, 12.895], [5.083, 2.944, 10.807], [3.002, 0.648, 10.092], [4.439, 0.126, 8.006], [0.3, 3.478, 13.192], [9.932, 1.533, 7.662], [9.042, 4.855, 11.409], [9.77, 10.191, 11.059], [4.291, 6.69, 12.163], [4.771, 2.489, 9.184], [2.411, 10.358, 11.36], [5.608, 4.525, 11.043], [3.667, 1.329, 8.808], [3.023, 6.521, 10.067], [2.744, 3.464, 5.734], [8.448, 7.494, 6.96], [8.608, 7.354, 14.283], [1.826, 2.906, 13.392], [3.612, 7.319, 6.69], [1.626, 6.997, 12.501], [7.721, 10.218, 6.222], [0.664, 5.128, 6.041], [2.115, 6.365, 8.739], [6.062, 6.389, 8.429], [5.906, 1.775, 11.521], [2.249, 4.91, 6.282], [8.604, 1.15, 8.515], [9.87, 1.815, 6.058], [0.021, 4.297, 11.797], [9.778, 8.664, 10.577], [8.96, 6.264, 10.59], [9.361, 3.34, 5.72], [0.924, 1.578, 5.593], [7.606, 2.42, 8.33], [9.434, 7.773, 8.238], [8.337, 8.736, 5.92], [9.84, 7.294, 9.718], [4.711, 6.505, 7.568], [3.616, 3.023, 11.554], [7.852, 10.403, 7.834], [8.804, 10.37, 12.377], [9.651, 4.77, 6.464], [9.295, 4.494, 8.036], [0.67, 6.471, 9.418], [6.132, 10.405, 5.876], [3.072, 6.178, 5.634], [8.273, 5.033, 12.84], [4.128, 8.732, 6.104], [7.008, 7.414, 7.654], [8.808, 6.131, 6.13], [6.715, 4.896, 8.418], [2.352, 7.602, 7.7], [9.841, 2.171, 13.057], [8.712, 0.802, 5.478], [3.071, 8.884, 11.325], [2.51, 1.845, 7.789], [9.072, 0.689, 9.987], [6.748, 6.914, 12.233], [0.062, 4.313, 14.508], [8.705, 1.603, 24.448], [3.174, 6.858, 20.361], [8.432, 10.336, 20.317], [6.989, 10.367, 18.702], [4.403, 3.224, 18.825], [8.675, 3.354, 22.494], [0.554, 5.057, 17.075], [7.313, 5.28, 20.173], [1.02, 8.589, 24.522], [9.704, 3.342, 18.88], [9.703, 10.362, 18.795], [2.066, 8.603, 20.563], [4.83, 5.091, 22.978], [8.709, 8.595, 24.458], [8.672, 10.342, 22.502], [4.747, 6.793, 18.943], [5.949, 3.345, 22.682], [3.459, 1.596, 24.46], [8.678, 6.853, 22.492], [4.586, 1.558, 20.804], [0.705, 6.848, 22.693], [3.091, 3.328, 20.417], [7.293, 8.385, 20.159], [9.796, 5.088, 20.841], [3.461, 8.586, 24.448], [7.419, 6.844, 24.074], [1.752, 3.4, 18.885], [10.085, 5.099, 22.979], [1.832, 6.864, 18.805], [5.755, 1.479, 16.559], [7.414, 3.349, 24.074], [3.426, 6.825, 22.5], [8.595, 6.849, 20.441], [3.11, 10.352, 20.365], [10.085, 8.594, 22.991], [3.42, 10.348, 22.503], [3.42, 3.336, 22.494], [3.459, 5.082, 24.454], [10.086, 1.597, 22.986], [1.018, 1.597, 24.516], [1.016, 5.097, 24.512], [7.417, 10.346, 24.082], [5.664, 8.717, 19.012], [0.454, 8.612, 16.946], [0.697, 3.347, 22.696], [2.17, 10.343, 24.092], [6.27, 8.592, 24.506], [0.698, 10.344, 22.708], [8.4, 3.313, 20.35], [5.658, 4.85, 19.098], [6.264, 5.096, 24.503], [2.081, 5.14, 20.617], [8.706, 5.103, 24.445], [0.593, 5.175, 19.033], [5.8, 1.54, 19.104], [3.617, 6.597, 15.685], [7.251, 1.546, 20.575], [2.169, 6.839, 24.085], [0.616, 8.579, 18.948], [2.011, 1.574, 20.593], [4.828, 1.596, 22.984], [9.804, 8.636, 20.822], [6.266, 1.602, 24.507], [9.762, 1.582, 20.797], [0.713, 1.847, 17.008], [4.837, 8.59, 22.982], [0.583, 1.611, 19.01], [5.944, 10.346, 22.698], [4.448, 10.348, 18.79], [2.169, 3.343, 24.083], [5.951, 6.841, 22.683], [4.588, 4.976, 20.83], [6.972, 3.23, 18.768], [4.244, 2.384, 14.163], [9.133, 3.399, 16.398], [5.352, 6.547, 16.084], [5.45, 10.172, 14.294], [8.493, 9.274, 16.479], [1.768, 10.357, 18.734], [2.596, 3.775, 16.463], [2.998, 0.636, 12.678], [9.708, 6.89, 18.827], [5.808, 1.344, 14.768], [1.809, 10.42, 15.994], [4.593, 8.646, 20.803], [7.682, 1.444, 14.3], [5.576, 4.998, 17.042], [6.408, 5.98, 14.597], [0.678, 6.771, 14.9], [9.915, 0.126, 14.809], [6.01, 9.769, 11.64]]}, "structure_after_r2SCAN": {"cell_angstrom": [10.5, 10.5, 30.0], "elements": "Si Si Si O Si O Si O O O O Si Si Si Si O O Si O Si Si O O Si O Si O O Si O O Si O Si O Si Si O Si Si Si O O O O O O O O Si O O O O Si O O O O O O O O O O O O O O O O O O Hf Hf O O O O O O O O O Hf O O O O O O O O Hf O O O Hf O Hf O O Hf O Hf Hf Hf O O O Hf O O Hf Hf O O Hf O O Hf Hf O O O Hf Hf O O Hf Hf O Hf O O O O Hf Hf O O Hf O O O O Ba Nb O Ba O Ba O O Nb Ba O O O O Ba O Ba", "tags": "1011110001110111010111011010011010000100011100000101010010010000010101112111121121112221222121112212112211222222221122221121211112112121121212211111111111111111111", "positions_angstrom": [[2.836, 7.18, 11.54], [4.583, 10.281, 6.403], [5.568, 6.104, 11.354], [0.787, -0.023, 11.366], [9.069, 0.747, 13.611], [8.277, 3.789, 10.364], [7.96, 3.932, 8.789], [3.571, 0.845, 5.645], [2.392, 4.998, 7.907], [5.939, 7.835, 16.81], [5.795, 6.899, 9.931], [7.553, 6.264, 13.514], [2.43, 1.911, 6.162], [3.19, 2.187, 12.853], [5.074, 2.92, 10.811], [2.971, 0.622, 10.057], [4.439, 0.126, 8.006], [0.254, 3.329, 13.119], [9.932, 1.533, 7.662], [9.034, 4.792, 11.392], [9.743, 10.143, 11.035], [4.287, 6.693, 12.149], [4.771, 2.489, 9.184], [2.386, 10.314, 11.315], [5.582, 4.504, 11.04], [3.667, 1.329, 8.808], [3.036, 6.492, 10.05], [2.744, 3.464, 5.734], [8.448, 7.494, 6.96], [8.552, 7.202, 14.29], [1.788, 2.791, 13.327], [3.612, 7.319, 6.69], [1.598, 6.952, 12.448], [7.721, 10.218, 6.222], [0.664, 5.128, 6.041], [2.115, 6.365, 8.739], [6.062, 6.389, 8.429], [5.885, 1.745, 11.52], [2.249, 4.91, 6.282], [8.604, 1.15, 8.515], [9.87, 1.815, 6.058], [0.0, 4.192, 11.744], [9.758, 8.617, 10.565], [8.966, 6.201, 10.567], [9.361, 3.34, 5.72], [0.924, 1.578, 5.593], [7.606, 2.42, 8.33], [9.434, 7.773, 8.238], [8.337, 8.736, 5.92], [9.833, 7.255, 9.713], [4.711, 6.505, 7.568], [3.593, 2.989, 11.528], [7.852, 10.403, 7.834], [8.72, 10.275, 12.304], [9.651, 4.77, 6.464], [9.295, 4.494, 8.036], [0.669, 6.454, 9.4], [6.132, 10.405, 5.876], [3.072, 6.178, 5.634], [8.235, 4.938, 12.799], [4.128, 8.732, 6.104], [7.008, 7.414, 7.654], [8.808, 6.131, 6.13], [6.715, 4.896, 8.418], [2.352, 7.602, 7.7], [9.815, 2.015, 12.953], [8.712, 0.802, 5.478], [3.045, 8.842, 11.266], [2.51, 1.845, 7.789], [9.086, 0.669, 9.968], [6.761, 6.869, 12.194], [-0.02, 4.136, 14.435], [8.574, 1.301, 24.247], [3.076, 6.564, 20.155], [8.306, 10.041, 20.125], [6.872, 10.077, 18.509], [4.282, 2.936, 18.612], [8.544, 3.052, 22.292], [0.432, 4.796, 16.942], [7.201, 4.991, 19.948], [0.889, 8.287, 24.32], [9.592, 3.055, 18.717], [9.583, 10.07, 18.611], [1.95, 8.309, 20.379], [4.698, 4.79, 22.776], [8.577, 8.294, 24.256], [8.541, 10.041, 22.3], [4.633, 6.486, 18.672], [5.818, 3.043, 22.48], [3.328, 1.294, 24.258], [8.547, 6.552, 22.291], [4.457, 1.263, 20.598], [0.574, 6.546, 22.491], [2.984, 3.033, 20.224], [7.176, 8.084, 19.936], [9.668, 4.798, 20.65], [3.33, 8.285, 24.247], [7.288, 6.543, 23.873], [1.631, 3.115, 18.719], [9.954, 4.798, 22.778], [1.724, 6.576, 18.626], [5.663, 1.248, 16.463], [7.282, 3.047, 23.873], [3.295, 6.523, 22.298], [8.464, 6.557, 20.25], [2.993, 10.061, 20.169], [9.954, 8.293, 22.789], [3.288, 10.046, 22.302], [3.289, 3.034, 22.293], [3.328, 4.781, 24.253], [9.954, 1.295, 22.785], [0.887, 1.296, 24.315], [0.884, 4.795, 24.31], [7.285, 10.045, 23.881], [5.549, 8.439, 18.803], [0.356, 8.353, 16.787], [0.566, 3.045, 22.494], [2.039, 10.041, 23.89], [6.138, 8.291, 24.304], [0.567, 10.042, 22.507], [8.27, 3.018, 20.165], [5.55, 4.545, 18.89], [6.133, 4.794, 24.302], [1.97, 4.856, 20.442], [8.574, 4.802, 24.243], [0.478, 4.886, 18.898], [5.683, 1.248, 18.902], [3.476, 6.274, 15.57], [7.125, 1.25, 20.382], [2.037, 6.537, 23.883], [0.499, 8.288, 18.795], [1.89, 1.281, 20.41], [4.697, 1.295, 22.782], [9.682, 8.34, 20.626], [6.135, 1.3, 24.306], [9.632, 1.282, 20.6], [0.587, 1.581, 16.85], [4.706, 8.289, 22.78], [0.462, 1.327, 18.845], [5.813, 10.044, 22.496], [4.327, 10.057, 18.579], [2.038, 3.041, 23.881], [5.82, 6.539, 22.482], [4.474, 4.696, 20.617], [6.863, 2.93, 18.578], [4.225, 2.309, 14.111], [9.008, 3.196, 16.279], [5.213, 6.282, 15.981], [5.432, 10.069, 14.121], [8.399, 9.036, 16.332], [1.65, 10.072, 18.555], [2.455, 3.513, 16.303], [2.993, 0.57, 12.625], [9.592, 6.605, 18.644], [5.771, 1.216, 14.68], [1.714, 10.168, 15.864], [4.475, 8.331, 20.584], [7.667, 1.338, 14.275], [5.56, 4.692, 16.839], [6.3, 5.814, 14.472], [0.649, 6.57, 14.871], [9.871, -0.073, 14.684], [5.977, 9.663, 11.566]]}, "run_times": ["melt and quench of 2 cells with the learned potential PET-MAD, 64 runs (163 atoms): 2,901 to 10,385 s each on 4 vCPUs (AMD EPYC, Intel Xeon).", "r²SCAN relaxation, 127 runs (163 atoms): 127 to 1,508 s each on 16 vCPUs (AMD EPYC, Intel Xeon).", "HSE06 single point, 4 runs (163 atoms): 476 to 915 s each on 16 vCPUs (AMD EPYC, Intel Xeon)."]}